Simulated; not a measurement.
{"material": "amorphous Hf₅₅Al₃₃Si₁₂ oxide", "family": "amorphous high-κ oxides", "design": {"base": "Hf", "second": "Si", "second_percent": 12, "third": "Al", "third_percent": 33, "fourth": null, "fourth_percent": 0, "nitrogen": 0}, "nominal_atomic_percent": {"Al": 11.64, "Hf": 19.4, "O": 64.73, "Si": 4.23}, "method": "One cell of this glass, which learned potentials quenched from the melt and DFT then relaxed. One cell's values scatter about the glass's. Springs kept the hot anions from pairing. So fast a quench leaves more disorder than a real glass has, and the composition may really crystallise or unmix. VASP then calculated the cells in r²SCAN+rVV10 at one k-point, without spin. A cell counts as relaxed if no force is over 0.15 eV/Å. A learned potential proposes how the ions follow a strain or a field, and directions in which it slides are pinned. That can leave one cell's modulus a fifth too high. The moduli are Voigt's averages, an upper bound. Neighbours are counted within 1.32 times the cation's usual distance to its three nearest anions, and their means are over the cations. The mean bond length averages each kind of bond's median. The formation energy is from the elements' crystals and molecules, whose runs had their own cutoff and k-meshes, with no correction. The electrons' responses are plain r²SCAN's. The spectrum is of independent electrons on a finer mesh, with the empty bands raised by HSE06's shift. Tauc's line is fitted where α is 30,000 to 200,000 per cm, and no gap is given where it ends well below the cells' lowest transitions. The index is at 633 nm, from ε∞ in a finite field, with that spectrum's dispersion.", "check_against_measurements": {"summary": "Against measurements on dense films and bulk glasses of oxides and oxynitrides, this method's mean error, and its root-mean-square error in a change, were: density 1% low and 5% (45 cases); Young's modulus 18% low and 21% (29 cases); index 1% high and 3% (34 cases); dielectric constant κ 3% low and 37% (76 cases); Tauc gap 13% low and 23% (31 cases, and 1 with no value). Over amorphous materials of all sorts, they were 1% high and 2% for 50 bond lengths, and 1% high and 13% for 53 coordination numbers. No formation energy or thermal conductivity was compared.", "properties": {"density": {"bar": "met", "least_change_taken_as_resolved": "12%"}, "Young's modulus": {"bar": "missed, with an error in a change of 21% (23% among films), against a bar of 11% and 64% for predicting no change", "least_change_taken_as_resolved": "26%"}, "refractive index": {"bar": "missed, with an error in a change of 4.1% among films, against a bar of 3.5% and 19% for predicting no change", "least_change_taken_as_resolved": "7%"}, "dielectric constant κ": {"bar": "missed, with an error in a change of 37% (45% among films), against a bar of 15% and 90% for predicting no change", "least_change_taken_as_resolved": "57%"}, "Tauc gap": {"bar": "missed, with an error in a change of 23%, against a bar of 9% and 39% for predicting no change", "least_change_taken_as_resolved": "26%"}, "mean bond length": {"bar": "missed, with an error in a change of 2.7% among films, against a bar of 2% and 22% for predicting no change", "least_change_taken_as_resolved": "4%"}, "mean coordination number": {"bar": "missed, with an error in a change of 13% (15% among films), against a bar of 10% and 69% for predicting no change", "least_change_taken_as_resolved": "17%"}}}, "atoms_in_the_cell": {"Al": 12, "Hf": 20, "O": 66, "Si": 4}, "density_g_per_cm3": 6.745, "youngs_modulus_gpa": 138.067, "mean_coordination": 5.444, "mean_bond_length_angstrom": 1.973, "formation_energy_ev_per_atom": -3.45, "bulk_modulus_gpa": 105.563, "shear_modulus_gpa": 53.847, "failures": [], "structure_from_the_learned_potential": {"cubic_cell_side_angstrom": 10.778, "positions_angstrom": {"Al": [[5.225, 0.729, 4.222], [6.653, 0.711, 7.39], [3.694, 9.045, 3.029], [6.908, 1.387, 10.131], [4.194, 6.55, 4.873], [6.948, 4.344, 0.17], [2.736, 2.206, 3.026], [5.714, 3.911, 2.997], [1.988, 2.718, 0.396], [0.007, 9.837, 9.729], [6.895, 5.36, 5.007], [9.907, 10.45, 6.818]], "Hf": [[7.642, 1.985, 5.237], [6.512, 9.89, 1.728], [7.403, 8.898, 9.609], [9.684, 6.976, 6.037], [10.529, 6.868, 9.729], [8.324, 4.418, 7.817], [4.943, 7.314, 0.366], [5.059, 3.261, 8.418], [3.021, 5.259, 2.675], [8.249, 1.756, 2.032], [10.629, 5.014, 1.785], [1.096, 7.947, 3.807], [1.918, 0.532, 5.36], [2.05, 8.325, 7.428], [5.197, 6.499, 7.695], [9.183, 8.42, 2.251], [2.706, 5.384, 9.737], [10.542, 3.253, 4.95], [0.639, 2.004, 8.007], [1.876, 5.307, 6.471]], "O": [[9.811, 7.566, 4.108], [9.724, 3.038, 8.55], [3.704, 4.724, 7.911], [5.902, 0.724, 5.803], [4.072, 3.316, 2.672], [8.039, 5.775, 6.246], [9.791, 3.194, 1.163], [5.326, 7.98, 4.8], [9.771, 6.724, 0.998], [3.366, 6.051, 0.818], [9.137, 1.964, 3.881], [3.09, 9.357, 1.351], [3.075, 0.229, 9.957], [1.173, 6.204, 2.742], [5.375, 7.996, 2.263], [7.143, 0.041, 8.975], [3.993, 6.972, 9.321], [6.333, 4.893, 8.325], [0.822, 5.318, 10.573], [9.485, 6.109, 8.262], [1.059, 7.319, 5.86], [2.873, 5.147, 4.762], [1.736, 3.747, 1.846], [9.433, 8.715, 9.837], [8.5, 4.296, 10.077], [8.578, 10.548, 1.914], [3.466, 7.05, 6.557], [8.282, 0.472, 6.544], [4.962, 5.545, 3.268], [3.159, 3.41, 10.026], [5.612, 9.191, 10.626], [9.982, 4.439, 3.501], [10.752, 5.159, 5.843], [2.488, 1.099, 7.48], [1.278, 2.048, 4.05], [6.982, 3.621, 1.776], [7.656, 8.393, 0.822], [5.414, 5.661, 5.877], [6.189, 5.891, 0.164], [10.47, 0.208, 8.466], [2.336, 9.727, 4.118], [8.59, 1.698, 10.547], [2.528, 1.295, 1.429], [1.484, 6.253, 8.297], [8.893, 3.318, 6.136], [6.59, 7.766, 8.277], [3.604, 1.361, 4.406], [3.63, 9.557, 7.767], [0.025, 1.217, 6.137], [6.449, 0.92, 0.931], [0.249, 8.986, 2.387], [1.05, 8.475, 9.215], [3.142, 7.402, 3.547], [6.07, 2.978, 10.094], [0.814, 10.502, 0.296], [6.625, 3.704, 4.527], [9.438, 8.742, 6.838], [4.922, 1.128, 8.322], [7.432, 8.95, 3.417], [4.948, 10.265, 3.072], [1.346, 3.361, 6.725], [7.3, 6.433, 3.688], [6.68, 1.405, 3.444], [0.572, 2.454, 10.123], [1.069, 9.795, 6.472], [6.795, 2.565, 7.459]], "Si": [[9.627, 2.958, 10.275], [6.367, 7.734, 3.616], [3.548, 0.236, 8.414], [2.372, 10.595, 0.616]]}}, "structure_relaxed_by_dft": {"cubic_cell_side_angstrom": 10.761, "positions_angstrom": {"Al": [[5.214, 0.737, 4.215], [6.658, 0.715, 7.374], [3.686, 9.022, 3.021], [6.902, 1.39, 10.106], [4.183, 6.528, 4.867], [6.939, 4.34, 0.17], [2.729, 2.209, 3.017], [5.715, 3.894, 2.987], [2.0, 2.709, 0.395], [10.758, 9.828, 9.722], [6.885, 5.344, 4.996], [9.908, 10.423, 6.806]], "Hf": [[7.647, 1.965, 5.214], [6.488, 9.889, 1.731], [7.39, 8.889, 9.597], [9.659, 6.96, 6.028], [10.512, 6.859, 9.712], [8.3, 4.4, 7.804], [4.933, 7.317, 0.37], [5.047, 3.261, 8.411], [3.023, 5.244, 2.666], [8.254, 1.756, 2.017], [10.606, 5.017, 1.784], [1.09, 7.932, 3.8], [1.91, 0.546, 5.346], [2.033, 8.307, 7.411], [5.182, 6.489, 7.675], [9.154, 8.418, 2.245], [2.702, 5.391, 9.732], [10.522, 3.257, 4.942], [0.635, 2.002, 7.988], [1.883, 5.297, 6.467]], "O": [[9.789, 7.58, 4.107], [9.718, 3.042, 8.529], [3.685, 4.724, 7.897], [5.899, 0.729, 5.79], [4.076, 3.303, 2.656], [8.018, 5.757, 6.244], [9.788, 3.186, 1.161], [5.319, 7.961, 4.822], [9.749, 6.714, 0.992], [3.353, 6.061, 0.821], [9.143, 1.948, 3.865], [3.087, 9.323, 1.34], [3.074, 0.226, 9.94], [1.174, 6.187, 2.74], [5.35, 7.991, 2.277], [7.135, 0.043, 8.958], [3.989, 6.971, 9.301], [6.31, 4.888, 8.32], [0.821, 5.303, 10.559], [9.472, 6.092, 8.252], [1.045, 7.301, 5.856], [2.861, 5.134, 4.749], [1.738, 3.73, 1.851], [9.415, 8.702, 9.852], [8.493, 4.293, 10.063], [8.565, 10.516, 1.902], [3.444, 7.03, 6.541], [8.282, 0.46, 6.531], [4.963, 5.529, 3.264], [3.173, 3.412, 10.021], [5.597, 9.199, 10.608], [9.941, 4.443, 3.494], [10.728, 5.149, 5.847], [2.491, 1.098, 7.465], [1.276, 2.06, 4.041], [6.991, 3.611, 1.774], [7.61, 8.359, 0.827], [5.398, 5.63, 5.865], [6.159, 5.873, 0.166], [10.455, 0.212, 8.455], [2.328, 9.705, 4.11], [8.585, 1.695, 10.521], [2.535, 1.288, 1.429], [1.478, 6.257, 8.288], [8.873, 3.309, 6.118], [6.588, 7.737, 8.28], [3.593, 1.365, 4.411], [3.618, 9.539, 7.735], [0.025, 1.223, 6.122], [6.455, 0.927, 0.925], [0.256, 8.951, 2.36], [1.041, 8.477, 9.196], [3.141, 7.382, 3.549], [6.073, 2.978, 10.081], [0.81, 10.501, 0.298], [6.62, 3.688, 4.515], [9.425, 8.719, 6.857], [4.924, 1.132, 8.307], [7.408, 8.951, 3.416], [4.923, 10.258, 3.07], [1.348, 3.347, 6.698], [7.299, 6.431, 3.688], [6.673, 1.393, 3.422], [0.587, 2.454, 10.104], [1.045, 9.785, 6.446], [6.802, 2.561, 7.465]], "Si": [[9.627, 2.955, 10.253], [6.352, 7.729, 3.626], [3.551, 0.234, 8.397], [2.371, 10.573, 0.617]]}}, "run_times": ["melt and quench on the learned potential PET-MAD-S 1.6 (with VASP's single points, to correct its pressure), 6 runs (97 to 102 atoms): 2,794 to 6,369 s each on 4 vCPUs (AMD EPYC, Intel Xeon).", "r²SCAN+rVV10 relaxation in VASP, 6 runs (97 to 102 atoms): 291 to 1,040 s each on 16 vCPUs (AMD EPYC, Intel Xeon).", "r²SCAN response to a field in VASP, 4 runs (99 to 102 atoms): 579 to 2,015 s each on 16 vCPUs (AMD EPYC, Intel Xeon).", "r²SCAN+rVV10 force constants in VASP, 4 runs (99 to 102 atoms): 578 to 918 s each on 16 vCPUs (AMD EPYC, Intel Xeon).", "r²SCAN+rVV10 elastic constants in VASP, 6 runs (97 to 102 atoms): 773 to 1,188 s each on 16 vCPUs (AMD EPYC, Intel Xeon).", "HSE06 levels in VASP, 4 runs (99 to 102 atoms): 214 to 366 s each on 16 vCPUs (AMD EPYC, Intel Xeon).", "r²SCAN optical spectrum in VASP, 4 runs (99 to 102 atoms): 369 to 752 s each on 16 vCPUs (AMD EPYC, Intel Xeon)."]}